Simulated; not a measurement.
{"series": "The resistance of the (20-21) twin boundary in WC type conductors", "what_changes": "the conductor, and with it any crystal structure and the boundary's lowest form, such as which element lies on its plane", "about": "These values are gathered from the members' own records, and the series may have further members that aren't given here. A pair of members is compared in the methods that have both. The methods disagree on it if two put it in opposite orders, each by more than any stated margin, and it's otherwise too close to tell if one is within that margin. Signs are counted likewise. A percentage is null where the mean size is within the margin. Agreement between methods doesn't show that they're right.", "quantities": [{"quantity": "the specific resistance at 300 K, in fΩ m²", "methods_and_checks": [{"for": ["MoP (WC type)"], "about": "Landauer transmission from plane-wave DFT, in r²SCAN, PBEsol and LAK (the meta-GGA of Lebeda, Aschebrock and Kümmel), across one flat, ordered boundary that r²SCAN relaxed from potentials' proposals. The resistance leaves out the perfect crystals' ballistic one. We found no usable measurement of the resistance of a boundary or fault in such a compound. On elemental metals' clean boundaries this method missed its lab check, as in earlier studies, since real polycrystals resisted up to several times as much."}, {"for": ["TaN (WC type)", "WC (WC type)"], "about": "Landauer transmission from plane-wave DFT, in r²SCAN, PBEsol, LAK (the meta-GGA of Lebeda, Aschebrock and Kümmel) and PBEsol+SOC (with spin–orbit coupling), across one flat, ordered boundary that r²SCAN relaxed from potentials' proposals. The resistance leaves out the perfect crystals' ballistic one. We found no usable measurement of the resistance of a boundary or fault in such a compound. On elemental metals' clean boundaries this method missed its lab check, as in earlier studies, since real polycrystals resisted up to several times as much."}], "members": [{"member": "MoP (WC type)", "r²SCAN": 1.72, "PBEsol": 1.63, "LAK": 1.82}, {"member": "TaN (WC type)", "note": "Few or none of the search's random starts led straight to this form, so a lower one may well exist. In r²SCAN, PBEsol, LAK and PBEsol+SOC: a crystal has few channels. In PBEsol+SOC: the program warned of cutoff below recommended.", "r²SCAN": 85.0, "PBEsol": 52.6, "LAK": 105.0, "PBEsol+SOC": 121.0}, {"member": "WC (WC type)", "r²SCAN": 10.5, "PBEsol": 9.27, "LAK": 11.9, "PBEsol+SOC": 10.7}], "agreement": {"margin": 0.02, "all methods": {"on_each_member's_sign": {"agree": 3, "disagree": 0}, "on_each_pair's_order": {"agree": 3, "disagree": 0}}, "PBEsol against r²SCAN": {"on_each_member's_sign": {"agree": 3, "disagree": 0}, "on_each_pair's_order": {"agree": 3, "disagree": 0}, "mean_difference": -11.2, "mean_absolute_difference_as_percent_of_the_mean_size": 34.7, "mean_absolute_difference_in_changes_between_members_as_percent_of_their_mean_size": 38.8}, "LAK against r²SCAN": {"on_each_member's_sign": {"agree": 3, "disagree": 0}, "on_each_pair's_order": {"agree": 3, "disagree": 0}, "mean_difference": 7.17, "mean_absolute_difference_as_percent_of_the_mean_size": 22.1, "mean_absolute_difference_in_changes_between_members_as_percent_of_their_mean_size": 23.9}, "PBEsol+SOC against r²SCAN": {"on_each_member's_sign": {"agree": 2, "disagree": 0}, "on_each_pair's_order": {"agree": 1, "disagree": 0}, "mean_difference": 18.1, "mean_absolute_difference_as_percent_of_the_mean_size": 37.9, "mean_absolute_difference_in_changes_between_members_as_percent_of_their_mean_size": 48.1}}}]}